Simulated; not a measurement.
{"material": "amorphous SiO₂/largely crystalline HfO₂ with an oxide layer of 75% Eu and 25% La", "family": "dipole layers between amorphous silica and largely crystalline hafnia", "design": {"dopant": "Eu", "codopant": "La", "share": 25}, "added_cations_1e14_per_cm2": {"Eu": 5.44, "La": 1.81}, "method": "Learned potentials made this structure. NEP89 quenched the two films, and PET-MAD relaxed them, and then, with every mass set to 25 u, melted the middle of the stack at 5000 K, held it at 3200 K for 4.5 ps, cooled it to 1400 K in 9 ps and then to 100 K, and relaxed it. r²SCAN in VASP at 420 eV (PAW, Γ point, dipole correction) then relaxed it for up to 12 steps, towards 0.12 eV/Å. Atoms tagged 0 stayed where the potentials put them, and those tagged 2 moved as one body. A threshold shift is the vacuum step of a blank, which is the same stack with a layer of HfO₂, less this stack's. The learned potential is poor for open 4f shells, so it melted Y in place of Eu, and only the DFT relaxation tells the two apart. There Eu is trivalent, with its 4f electrons held in the core, so their levels are left out of the gap. Our DFT code has no PAW file of Eu, Gd or Yb with 4f in the core, so VASP calculated these cells. The undoped ones are our DFT code's.", "check_against_measurements": "This method missed its check: for six elements, differences between mean shifts were 0.32 V off, where 0.25 was allowed and predicting no change gives 0.44. That supports a large change's direction, and not its size. The other quantities are unchecked. No measured shift was compared for Eu.", "limits": "There is no silicon channel, gate metal or fixed charge, and the layer was put at the interface by hand. The potentials have no explicit long-range electrostatics. PET-MAD's energies favour large dipoles more than r²SCAN's do, so it probably exaggerates differences between layers. The slab's free faces can set its gap. The melt's height is fixed by an assumed volume for each oxide, which the added thickness mostly repeats.", "note": "This is one small glass. Its step scatters from glass to glass by 0.6 to 1.2 V, depending on the layer, so only the mean of many is a prediction. A state's shares are of its weight inside VASP's PAW spheres, and another division would give other shares.", "zero_of_the_shifts": "The blank only adds HfO₂ to HfO₂, which should shift nothing, yet its vacuum step lies 0.26 ± 0.05 V from that of the stack with no layer, for an unknown cause. So the zero of these shifts is unsure by about that much, and those from the blank were mostly more negative than the measured ones.", "threshold_shift_of_all_cells_V": {"mean": -0.453, "standard_error": 0.068, "cells": 128, "mean_from_the_stack_with_no_layer": -0.188}, "r2SCAN": {"vacuum_step_hafnia_less_silica_eV": -1.526, "slab_gap_eV": 4.332, "highest_filled_state_shares": {"O": 0.91, "Si": 0.0, "Hf": 0.09, "Eu": 0.01, "La": 0.0}, "lowest_empty_state_shares": {"O": 0.13, "Si": 0.0, "Hf": 0.83, "Eu": 0.02, "La": 0.02}, "threshold_shift_V": 0.161, "largest_force_left_eV_per_angstrom": 0.336, "dopants": {"Eu": {"effective_coordination_number": 4.88, "oxygen_bond_angstrom": 2.272, "share_of_its_oxygens_on_Si": 0.52, "share_of_its_oxygens_on_Hf": 0.48}, "La": {"effective_coordination_number": 5.18, "oxygen_bond_angstrom": 2.432, "share_of_its_oxygens_on_Si": 0.42, "share_of_its_oxygens_on_Hf": 0.67}}, "Si_O_Si_bridges": 39, "oxygens_on_one_Si": 18, "O_O_bonds": 0}, "structure_from_the_learned_potentials": {"cell_angstrom": [10.5, 10.5, 30.0], "elements": "O O O O O Si Si O Si Si Si Si O O O O O O Si O O O Si O Si Si O Si Si O O O O O O Si O O O O Si O O O O Si Si Si O O O Si Si Si O O O O O O O Si O O O Si O O Si Si O O Hf O O O Hf Hf O O O O Hf O O Hf O O Hf O Hf O O O Hf O O O O O Hf Hf O O O O O O O Hf O O O O O O O Hf Hf Hf Hf O O O O O Hf O O Hf Hf O O Hf Hf O O Hf Hf O Hf Hf O O Eu Eu Eu Eu O O O O La O O La O O O O Eu O O Eu", "tags": "00011101110100101100001110110011101000110001010010101100001001111000111112211211212111211122221112222112222221121112112221112222221211211211122111111111111111111111", "positions_angstrom": [[0.65, 7.372, 8.901], [7.923, 1.244, 9.129], [8.606, 9.774, 6.116], [0.703, 3.776, 17.345], [3.085, 10.161, 10.791], [8.143, 6.566, 10.181], [7.054, 9.508, 6.559], [6.995, 6.042, 11.246], [8.263, 2.816, 9.5], [6.184, 4.637, 10.951], [3.577, 5.791, 7.491], [1.904, 0.392, 16.869], [9.646, 9.429, 8.424], [1.666, 3.479, 5.564], [8.899, 7.98, 10.422], [0.365, 2.667, 7.662], [0.417, 4.747, 12.566], [3.433, 6.884, 11.081], [6.63, 6.561, 7.294], [2.725, 1.775, 7.186], [2.504, 6.864, 6.892], [7.392, 6.573, 8.739], [2.033, 4.559, 17.903], [1.238, 1.22, 11.854], [3.657, 6.352, 14.969], [6.426, 0.661, 8.867], [5.636, 0.311, 10.209], [9.595, 4.357, 11.558], [10.016, 9.482, 6.856], [9.395, 3.806, 5.792], [9.568, 3.043, 10.502], [9.364, 5.53, 10.452], [4.24, 1.98, 11.456], [0.58, 0.2, 6.673], [4.937, 5.274, 15.049], [1.262, 1.297, 7.676], [8.175, 3.65, 8.105], [7.003, 2.709, 5.865], [7.005, 3.398, 10.364], [5.023, 5.002, 9.945], [0.353, 3.848, 6.516], [1.536, 0.612, 9.104], [5.041, 6.431, 7.583], [2.38, 3.898, 19.405], [3.737, 4.37, 6.746], [0.87, 5.922, 13.736], [5.783, 1.675, 6.175], [3.136, 2.977, 6.18], [8.101, 9.425, 14.824], [4.432, 2.27, 5.447], [8.363, 6.406, 18.875], [7.929, 3.869, 6.518], [3.522, 5.471, 10.388], [1.54, 0.223, 10.658], [6.676, 9.743, 8.132], [6.801, 7.912, 6.389], [5.627, 1.62, 7.809], [6.175, 0.134, 5.733], [5.381, 4.163, 12.338], [0.434, 5.36, 7.132], [0.163, 8.031, 6.439], [10.23, 8.521, 9.634], [0.621, 9.343, 10.732], [4.018, 7.557, 14.029], [4.693, 10.021, 12.658], [0.928, 6.899, 7.345], [2.892, 5.455, 8.923], [7.207, 5.324, 6.407], [4.492, 0.387, 11.352], [3.888, 3.303, 12.282], [2.967, 4.286, 11.379], [0.963, 7.491, 13.283], [7.028, 2.276, 18.403], [1.527, 0.001, 22.54], [10.271, 8.106, 24.55], [6.814, 1.163, 20.946], [5.764, 5.653, 16.906], [3.274, 1.418, 23.023], [1.921, 8.815, 19.111], [10.311, 5.851, 14.972], [6.775, 0.048, 24.494], [1.411, 6.034, 18.423], [10.272, 6.666, 23.026], [1.464, 9.399, 16.373], [1.156, 0.908, 18.31], [8.466, 5.143, 20.393], [5.022, 7.781, 22.736], [5.297, 1.43, 18.895], [1.415, 10.445, 20.345], [6.665, 9.142, 20.767], [5.023, 9.254, 24.125], [8.534, 5.252, 22.54], [3.273, 0.048, 24.496], [8.52, 7.778, 22.738], [8.38, 10.271, 20.461], [7.12, 3.743, 19.925], [6.434, 7.658, 17.135], [6.769, 8.107, 24.553], [5.023, 2.532, 22.733], [6.775, 5.297, 24.495], [5.024, 4.004, 24.123], [1.439, 5.403, 20.475], [5.267, 6.097, 18.799], [10.276, 5.297, 24.5], [3.274, 5.299, 24.498], [3.274, 8.108, 24.55], [8.534, 0.001, 22.54], [1.526, 5.251, 22.541], [10.276, 0.046, 24.498], [9.458, 4.456, 16.218], [0.078, 1.402, 20.788], [8.524, 2.529, 22.738], [3.251, 0.774, 20.826], [6.808, 6.354, 20.944], [6.332, 2.463, 14.606], [1.523, 7.779, 22.739], [8.787, 3.327, 17.783], [7.713, 9.133, 16.742], [3.272, 6.668, 23.025], [6.771, 6.668, 23.026], [1.524, 9.254, 24.125], [3.693, 6.98, 16.519], [3.486, 0.045, 17.221], [10.284, 6.534, 20.841], [5.028, 0.005, 22.54], [10.275, 2.857, 24.547], [8.524, 9.252, 24.125], [6.772, 2.858, 24.549], [1.526, 2.529, 22.736], [1.526, 4.003, 24.125], [6.583, 7.639, 19.358], [3.276, 2.857, 24.549], [5.924, 3.674, 17.366], [3.334, 8.606, 17.748], [6.773, 1.419, 23.024], [10.224, 4.045, 20.156], [10.199, 9.326, 20.422], [8.527, 4.003, 24.124], [5.14, 0.083, 20.35], [8.108, 9.038, 18.797], [10.295, 2.47, 18.926], [10.275, 1.416, 23.023], [5.025, 5.254, 22.539], [3.194, 6.21, 20.914], [0.954, 2.113, 13.835], [10.307, 8.854, 14.798], [8.105, 1.144, 14.789], [3.07, 8.42, 12.397], [9.462, 3.026, 14.937], [7.602, 5.268, 15.96], [10.225, 0.438, 14.282], [3.25, 2.927, 13.704], [4.842, 4.474, 20.293], [9.514, 8.285, 16.758], [8.705, 1.217, 19.08], [4.305, 2.49, 15.877], [4.813, 8.921, 19.063], [2.325, 5.548, 14.421], [8.409, 4.141, 12.599], [1.956, 1.572, 15.776], [6.888, 4.399, 14.031], [7.345, 0.695, 16.818], [3.322, 4.376, 16.998], [10.201, 7.816, 18.795]]}, "structure_after_r2SCAN": {"cell_angstrom": [10.5, 10.5, 30.0], "elements": "O O O O O Si Si O Si Si Si Si O O O O O O Si O O O Si O Si Si O Si Si O O O O O O Si O O O O Si O O O O Si Si Si O O O Si Si Si O O O O O O O Si O O O Si O O Si Si O O Hf O O O Hf Hf O O O O Hf O O Hf O O Hf O Hf O O O Hf O O O O O Hf Hf O O O O O O O Hf O O O O O O O Hf Hf Hf Hf O O O O O Hf O O Hf Hf O O Hf Hf O O Hf Hf O Hf Hf O O Eu Eu Eu Eu O O O O La O O La O O O O Eu O O Eu", "tags": "00011101110100101100001110110011101000110001010010101100001001111000111112211211212111211122221112222112222221121112112221112222221211211211122111111111111111111111", "positions_angstrom": [[0.65, 7.372, 8.901], [7.923, 1.244, 9.129], [8.606, 9.774, 6.116], [0.74, 3.112, 17.238], [3.111, 10.038, 10.752], [8.151, 6.499, 10.172], [7.054, 9.508, 6.559], [7.003, 5.965, 11.221], [8.277, 2.795, 9.475], [6.193, 4.561, 10.958], [3.577, 5.791, 7.491], [1.983, -0.165, 16.803], [9.646, 9.429, 8.424], [1.666, 3.479, 5.564], [8.893, 7.923, 10.418], [0.365, 2.667, 7.662], [0.518, 4.471, 12.446], [3.552, 6.77, 11.113], [6.63, 6.561, 7.294], [2.725, 1.775, 7.186], [2.504, 6.864, 6.892], [7.392, 6.573, 8.739], [2.082, 3.884, 17.801], [1.25, 1.082, 11.844], [3.78, 6.012, 14.923], [6.426, 0.661, 8.867], [5.678, 0.244, 10.221], [9.672, 4.254, 11.466], [10.016, 9.482, 6.856], [9.395, 3.806, 5.792], [9.617, 2.963, 10.414], [9.399, 5.47, 10.404], [4.207, 1.883, 11.365], [0.58, 0.2, 6.673], [5.063, 4.956, 14.966], [1.262, 1.297, 7.676], [8.175, 3.65, 8.105], [7.003, 2.709, 5.865], [7.037, 3.336, 10.377], [5.042, 4.882, 9.918], [0.353, 3.848, 6.516], [1.536, 0.612, 9.104], [5.041, 6.431, 7.583], [2.443, 3.186, 19.285], [3.737, 4.37, 6.746], [0.988, 5.505, 13.689], [5.783, 1.675, 6.175], [3.136, 2.977, 6.18], [8.075, 8.776, 14.759], [4.432, 2.27, 5.447], [8.42, 5.715, 18.828], [7.929, 3.869, 6.518], [3.556, 5.374, 10.373], [1.573, 0.12, 10.625], [6.676, 9.743, 8.132], [6.801, 7.912, 6.389], [5.627, 1.62, 7.809], [6.175, 0.134, 5.733], [5.386, 4.019, 12.321], [0.434, 5.36, 7.132], [0.163, 8.031, 6.439], [10.204, 8.491, 9.625], [0.619, 9.278, 10.718], [4.076, 7.338, 14.118], [4.688, 9.98, 12.674], [0.928, 6.899, 7.345], [2.892, 5.455, 8.923], [7.207, 5.324, 6.407], [4.494, 0.298, 11.324], [3.879, 3.174, 12.249], [2.985, 4.188, 11.349], [0.978, 7.076, 13.247], [7.065, 1.61, 18.235], [1.575, -0.817, 22.478], [10.319, 7.288, 24.488], [6.886, 0.398, 20.935], [5.784, 5.022, 16.874], [3.322, 0.599, 22.961], [2.022, 8.206, 19.042], [10.519, 5.192, 14.97], [6.823, -0.771, 24.433], [1.444, 5.324, 18.388], [10.32, 5.848, 22.964], [1.549, 8.844, 16.307], [1.204, 0.29, 18.231], [8.52, 4.431, 20.34], [5.07, 6.962, 22.674], [5.389, 0.822, 18.946], [1.456, 9.746, 20.305], [6.735, 8.41, 20.719], [5.071, 8.436, 24.063], [8.582, 4.434, 22.479], [3.321, -0.77, 24.434], [8.568, 6.96, 22.677], [8.436, 9.576, 20.388], [7.198, 3.048, 19.782], [6.474, 7.003, 17.092], [6.817, 7.288, 24.491], [5.071, 1.714, 22.671], [6.823, 4.478, 24.433], [5.072, 3.185, 24.062], [1.48, 4.622, 20.417], [5.33, 5.41, 18.764], [10.324, 4.479, 24.438], [3.322, 4.48, 24.436], [3.322, 7.29, 24.489], [8.582, -0.818, 22.479], [1.574, 4.432, 22.479], [10.324, -0.772, 24.436], [9.483, 3.888, 16.202], [0.084, 0.659, 20.719], [8.572, 1.711, 22.676], [3.305, 0.031, 20.792], [6.872, 5.61, 20.884], [6.258, 1.914, 14.391], [1.571, 6.961, 22.678], [8.85, 2.617, 17.655], [7.722, 8.49, 16.686], [3.32, 5.85, 22.963], [6.819, 5.849, 22.964], [1.572, 8.435, 24.064], [3.706, 6.445, 16.522], [3.57, -0.488, 17.161], [10.336, 5.749, 20.807], [5.076, -0.814, 22.478], [10.323, 2.038, 24.486], [8.572, 8.434, 24.063], [6.82, 2.039, 24.487], [1.574, 1.711, 22.674], [1.574, 3.184, 24.063], [6.653, 6.944, 19.311], [3.324, 2.039, 24.488], [5.96, 2.999, 17.192], [3.421, 8.075, 17.68], [6.821, 0.601, 22.963], [10.258, 3.307, 20.072], [10.254, 8.624, 20.347], [8.575, 3.184, 24.063], [5.209, -0.621, 20.314], [8.122, 8.384, 18.725], [10.304, 1.761, 18.838], [10.323, 0.598, 22.962], [5.073, 4.435, 22.477], [3.228, 5.42, 20.874], [0.879, 1.818, 13.848], [10.347, 8.388, 14.744], [7.987, 0.51, 14.594], [3.107, 8.284, 12.47], [9.219, 2.594, 14.8], [7.673, 4.734, 16.026], [10.205, 0.02, 14.246], [3.251, 2.69, 13.65], [4.918, 3.719, 20.212], [9.54, 7.709, 16.688], [8.701, 0.538, 19.003], [4.336, 1.882, 15.676], [4.903, 8.29, 18.987], [2.499, 5.227, 14.265], [8.488, 4.106, 12.511], [2.016, 0.993, 15.678], [7.014, 3.901, 14.017], [7.301, 0.065, 16.708], [3.365, 3.768, 16.866], [10.296, 7.11, 18.704]]}, "run_times": ["melt and quench of 2 cells with the learned potential PET-MAD, 64 runs (164 atoms): 1,841 to 7,386 s each on 4 vCPUs (AMD EPYC, Intel Xeon).", "r²SCAN relaxation in VASP, 128 runs (164 atoms): 1,684 to 7,032 s each on 16 vCPUs (AMD EPYC, Intel Xeon).", "HSE06 single point in VASP, 4 runs (164 atoms): 1,469 to 5,395 s each on 16 vCPUs (AMD EPYC, Intel Xeon)."]}